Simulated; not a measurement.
{"formula": "Ag12ZnSn3", "space_group": "P4/mmm", "property": "orbital make-up of the electronic states", "method": {"name": "r²SCAN, with Löwdin's projections of the states", "program": "our DFT code", "known_error": "In our tests on 61 crystals, our DFT code and VASP agreed within 0.05 eV on a centre and 1 point on a share nine times in ten, but another choice of orbitals often changes a share by 10 to 60% of itself, and typically moves a centre by 0.1 eV, or by 0.3 for an early metal's d and 0.7 for a metal's p."}, "notes": ["Our DFT code projects the states on free atoms' orbitals, made orthogonal by Löwdin's method, and our own script averages over energy, so counts and shares are approximate.", "A shell's centre is the mean energy of the middle 80% of its filled states, over all its element's atoms, and its marks are the means around their 10% and 90% points. Its count includes its share of the bonds, so a formally empty shell has one too.", "In our tests against measurement (in arXiv:1505.05245 and arXiv:2007.11150), r²SCAN put the d states of Zn and Cd 1.6 to 3.2 eV too high.", "Energies are from the Fermi level, and states are counted down to −12 eV, or −17 for Zn 3d, Sn 5s and Sn 5p. A shell may have gaps between its marks, so its centre is a mean and needn't be a level. Weight in a distant band can pull a mark far out, and the centre too.", "Densities of states are of both spins, and are converged to about 5%, except beside narrow peaks and in dips. Those at the Fermi level are averaged over about 0.1 eV, so beside a steep edge they take in its tail.", "These states are calculated without spin–orbit coupling, which would split Sn 5p.", "The remaining notes are on the crystal's structure and ground state.", "r²SCAN puts grey tin, the reference for Sn, about 0.1 eV per atom too far below white tin, the metal (against the real difference in Mehl et al., arXiv:2010.07168). So a metal's formation energy can be about 0.1 eV too high for each Sn atom, as our fit to measured intermetallics also finds, with a wide scatter. That changes its energy above the hull only where elemental Sn is a competing phase."], "caution": "Some of these results are doubtful; see the notes after them.", "structure": {"cell": {"a": 4.227, "c": 16.352}, "sites": [["Ag", "1a", 0, 0, 0], ["Ag", "1b", 0, 0, 0.5], ["Ag", "2g", 0, 0, 0.2421], ["Ag", "4i", 0, 0.5, 0.1145], ["Ag", "4i", 0, 0.5, 0.3707], ["Zn", "1c", 0.5, 0.5, 0], ["Sn", "1d", 0.5, 0.5, 0.5], ["Sn", "2h", 0.5, 0.5, 0.243]], "relaxed_in": "r²SCAN", "starting_structure": "a calculated one from the Alexandria database"}, "values": {"filled_shells": {"Ag 4d": {"electrons_per_atom": 9.8, "centre_eV": -5.04, "lower_mark_eV": -6.2, "upper_mark_eV": -3.8}, "Zn 3d": {"electrons_per_atom": 10.0, "centre_eV": -7.71, "lower_mark_eV": -7.8, "upper_mark_eV": -7.1}, "Sn 5s": {"electrons_per_atom": 1.7, "centre_eV": -7.43, "lower_mark_eV": -9.5, "upper_mark_eV": -1.8}, "Sn 5p": {"electrons_per_atom": 3.2, "centre_eV": -3.33, "lower_mark_eV": -6.4, "upper_mark_eV": -0.5}}, "states_at_the_fermi_level_per_eV_per_atom": 0.3, "mean_states_per_eV_per_atom_in_ranges_from_the_fermi_level": {"−1.5 to 0 eV": 0.32, "−0.3 to 0 eV": 0.3, "0 to 0.3 eV": 0.29, "0 to 1.5 eV": 0.26}, "shares_at_the_fermi_level_percent": {"Sn 5p": 39, "Ag 4d": 13, "Sn 5s": 5, "the rest": 43}, "states_at_the_fermi_level_per_eV_per_atom_of_its_element": {"Ag 4d": 0.05, "Zn 3d": 0.005, "Sn 5s": 0.086, "Sn 5p": 0.63}}, "ground_state": {"method": "r²SCAN", "program": "our DFT code", "energy_above_hull_meV_per_atom": 42, "magnetic_order": "none"}, "notes_on_the_results": {"notes": ["Within 1.5 eV of the Fermi level the density of states, per eV and atom and averaged over about 0.1 eV, is highest (0.34) at −1.40 eV. Within 1.5 eV of the Fermi level it is lowest (0.23) at +1.10 eV.", "The rest of the states lies in shells that aren't named, such as most elements' outer s, or in no orbital, as between the atoms. At the Fermi level it is so large that the named shells are a poor description. Most metals' empty p shells aren't projected on, so their neighbours' counts and shares take in part of that weight."]}, "run_times": {"this_property": ["Our DFT code, r²SCAN single point with density of states (16 atoms, 243 k-points, 1,024-point k-mesh for the density of states): 65 s on 16 vCPUs (Intel Xeon)."]}}